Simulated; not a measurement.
{"formula": "SrCa2Te3", "space_group": "Immm", "property": "Seebeck coefficient against doping and temperature", "of": {"carriers": "electrons"}, "method": {"name": "Boltzmann equation at a constant relaxation time, on HSE06's bands with spin–orbit coupling, as our own script fitted them to its levels and r²SCAN's", "program": "The DFT code and BoltzTraP2 26.3.1", "known_error": "In our only tests with gaps over 1 eV in r²SCAN, on three oxides and TiCoSb, whose gaps reach 2.2 eV, it fell short of all 14 measured coefficients, typically by a third."}, "notes": ["BoltzTraP2 interpolated the bands from 309 k-points that symmetry leaves distinct, and misses further points near the edges by about 1 meV.", "Each mass is that of one parabolic band with as many electrons and the same conductivity or Seebeck coefficient.", "The values without an axis are for grains of all orientations side by side.", "While one sign of carrier conducts, the coefficient depends on how the relaxation time changes with energy, and not on its length. The second set of values has scattering in proportion to the density of states, which in doped crystals missed measurements by more, nearly always falling short, and sometimes had the wrong sign.", "The highest power factor is sought among the dopings of 10¹⁷ to 10²¹ per cm³ that give the coefficient the carriers' own sign, and leave the Fermi level within 0.5 eV of the gap.", "Doping only moves the Fermi level in the static crystal's bands, which is crude at 10²¹ per cm³. Phonon drag and polarons are left out, and whether the crystal can be so doped or so heated isn't calculated.", "The remaining notes are on the crystal's structure and ground state.", "The gap in r²SCAN+rVV10 is typically 20 to 30% too narrow, by our tests.", "With spin–orbit coupling a gap in r²SCAN+rVV10 is usually too narrow, so it needn't be nearer the real one than the gap without."], "values": {"net_doping_per_cm3": [1e+18, 1e+19, 1e+20, 1e+21], "seebeck_coefficient_microvolt_per_K": {"300 K": [-477, -282, -111, -28], "600 K": [-567, -370, -182, -55], "900 K": [-620, -422, -230, -80]}, "seebeck_coefficient_with_scattering_by_density_of_states_microvolt_per_K": {"300 K": [-427, -235, -78, -15], "600 K": [-518, -322, -140, -30], "900 K": [-570, -372, -184, -47]}, "seebeck_coefficient_by_axis_microvolt_per_K": {"a": {"300 K": [-479, -283, -112, -28], "600 K": [-568, -371, -184, -54], "900 K": [-621, -424, -232, -78]}, "b": {"300 K": [-476, -281, -111, -27], "600 K": [-567, -370, -183, -54], "900 K": [-621, -423, -231, -79]}, "c": {"300 K": [-478, -283, -111, -30], "600 K": [-565, -368, -179, -57], "900 K": [-617, -419, -227, -83]}}, "conductivity_over_relaxation_time_1e18_per_ohm_m_s": {"300 K": [0.081, 0.81, 7.9, 67], "600 K": [0.078, 0.78, 7.6, 66], "900 K": [0.075, 0.75, 7.4, 66]}, "conductivity_over_relaxation_time_by_axis_1e18_per_ohm_m_s": {"a": {"300 K": [0.081, 0.81, 7.9, 70], "600 K": [0.078, 0.78, 7.7, 69], "900 K": [0.076, 0.76, 7.5, 68]}, "b": {"300 K": [0.083, 0.82, 7.9, 69], "600 K": [0.079, 0.79, 7.7, 69], "900 K": [0.076, 0.76, 7.5, 68]}, "c": {"300 K": [0.08, 0.8, 7.8, 61], "600 K": [0.077, 0.76, 7.5, 61], "900 K": [0.073, 0.73, 7.1, 61]}}, "fermi_level_above_the_conduction_band_bottom_eV": {"300 K": [-0.08, -0.01, 0.08, 0.38], "600 K": [-0.21, -0.09, 0.05, 0.37], "900 K": [-0.37, -0.19, 0.01, 0.36]}, "conductivity_mass_in_electron_masses": {"300 K": [0.35, 0.35, 0.36, 0.42], "600 K": [0.36, 0.36, 0.37, 0.43], "900 K": [0.38, 0.38, 0.38, 0.43]}, "seebeck_mass_in_electron_masses": {"300 K": [0.88, 0.88, 0.88, 0.94], "600 K": [0.88, 0.88, 0.88, 0.93], "900 K": [0.89, 0.89, 0.89, 0.93]}, "highest_power_factor_over_relaxation_time_1e10_W_per_m_K2_s": {"300 K": 10, "600 K": 27, "900 K": 47}, "doping_at_that_power_factor_per_cm3": {"300 K": 7e+19, "600 K": 2e+20, "900 K": 3e+20}, "seebeck_coefficient_at_that_power_factor_microvolt_per_K": {"300 K": -136, "600 K": -139, "900 K": -140}, "gap_of_these_bands_eV": 2.03}, "structure": {"cell": {"a": 4.561, "b": 6.472, "c": 13.688}, "sites": [["Sr", "2a", 0, 0, 0], ["Ca", "4i", 0, 0, 0.3345], ["Te", "2d", 0.5, 0, 0.5], ["Te", "4j", 0.5, 0, 0.1738]], "relaxed_in": "r²SCAN+rVV10", "starting_structure": "a calculated one from the Alexandria database"}, "ground_state": {"method": "r²SCAN+rVV10", "program": "dft", "energy_above_hull_meV_per_atom": 11, "magnetic_order": "none"}, "notes_on_the_results": {"notes": ["The bands are r²SCAN's, corrected by a fit to HSE06's own levels at 43 k-points. Near the edges the fit misses a point that is left out of it by about 3 meV, on average.", "The bands have a gap of 2.03 eV, against a gap of 1.71 eV in r²SCAN with spin–orbit coupling.", "Within 0.3 eV of their bottom, the conduction bands have minima at the zone-boundary point k = (0.5, 0, 0.5) (2 valleys), at the zone-boundary point k = (0, 0, 1) (one valley) and at a point near k = (0.38, 0, 1) (2 valleys, 0.30 eV higher). Here k is in the reciprocal axes of the conventional cell. Valleys with a barrier of under 15 meV between them count as one."]}, "run_times": {"this_property": ["r²SCAN single point, 2 runs (6 atoms): 6 s (48 k-points) and 11 s (192 k-points) on 4 vCPUs (AMD EPYC).", "r²SCAN single point with band energies, 3 runs (6 atoms, 48 k-points): from 11 s (bands at 18 k-points) to 15 s (bands at 38 k-points) on 4 vCPUs (AMD EPYC), summing to 39 s.", "r²SCAN+SOC single point with band energies, 4 runs (6 atoms, 48 k-points): from 15 s (bands at 128 k-points) to 29 s (bands at 90 k-points) on 16 vCPUs, summing to 87 s.", "r²SCAN+SOC single point with band energies (6 atoms, 48 k-points, bands at 11 k-points): 23 s on 4 vCPUs (Intel Xeon).", "Gaussian-process model of a hybrid's correction to the bands, 3 runs: 1 to 2 s each on 4 vCPUs (AMD EPYC), summing to 5 s.", "HSE06+SOC single point with band energies, 2 runs (6 atoms, 32 k-points, light settings): 44 s (bands at 14 k-points) and 63 s (bands at 18 k-points) on 16 vCPUs (AMD EPYC).", "BoltzTraP2, band interpolation and Boltzmann transport (6 atoms, 7 bands, 309 irreducible k-points): 5 s on 4 vCPUs (AMD EPYC).", "BoltzTraP2, band interpolation and search for valleys (6 atoms, 7 bands, 309 irreducible k-points): 4 s on 4 vCPUs (AMD EPYC).", "Together these used 58 vCPU-minutes."]}}